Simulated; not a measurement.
{"series": "Added F atoms in amorphous In–Ga–Zn oxides with Ga:Zn = 1:3", "what_changes": "In's share of the cations, and the rate of cooling where the members' names differ in it", "about": "These values are gathered from the members' own records, and the series may have further members that aren't given here. A pair of members is compared in the methods that have both. The methods disagree on it if two put it in opposite orders, each by more than any stated margin, and it's otherwise too close to tell if one is within that margin. Signs are counted likewise. A percentage is null where the mean size is within the margin. Agreement between methods doesn't show that they're right.", "quantities": [{"quantity": "the mean over sites of the barrier of the lowest hop found at charge −1 (F moves to another place), in eV", "methods_and_checks": ["Plane-wave PAW DFT in our DFT code, in periodic amorphous cells of about 72 metal atoms that a learned potential quenched and r²SCAN relaxed. r²SCAN found the structures, and the hybrids are single points there. DD-PBE0 has 1/ε∞ of exact exchange, and HISS is a double range-separated hybrid. Each site is an O that was chosen at random, apart from its cell's others. \"HSE06, relaxed\" is no single point, but has each structure converged again in HSE06. At each charge DFT relaxed starting structures about the site. Where a first round of those gave a form of the wanted sort, with an even number of electrons, a learned potential proposed more. The lowest form of that sort was taken, which needn't be the lowest in the cell. Where hops were searched, it then settled, step by step, into any lower minimum that it reaches with its charge kept, either over less than 0.2 eV or, if that minimum is no hop away, by a way no higher than its lowest hop. The film wasn't annealed about it. Only the ion F⁻ was searched, between the film's atoms or in the place of an O that it pushes out. The first starts lay within about 3.5 Å of the chosen O, and were followed wherever they relaxed to. A hop moves the defect by over 1.5 Å, or changes which anions are bonded to each other. It keeps its charge all the way, and in r²SCAN has a barrier back of at least 0.15 eV. Ways on which the charge leaves for a band weren't aimed at, and don't count. A move of under 2.5 Å counts only if the ion both loses a metal and gains one. Changing places with an O was hardly searched. A hop may only cross the void that it's in, and leaving that can take several times as much, so the lowest doesn't show how mobile it is. A hop's barrier is r²SCAN's highest saddle over the start, with no zero-point energy or correction for images. Where it has several, those within 0.1 eV of that one were tested too, and some lower ones, as where its prefactor is large. Its rate adds the waiting time over any of them that lengthens the wait by a quarter or more in some method. An untested one may still be the slowest. A rate is along that one way, and counts no time in any minimum but the start. A hop's end may fall further. A single hop may be undone, so these aren't the activation energies of diffusion. A hop is a site's lowest of its sort in r²SCAN, even where the defect would sooner ionise. A site has no value where none of that sort was converged, and may have none where its search suggests a lower one, so those that have one needn't be typical. Nor has it one in a method in which the hop is shallow, with a filled level at its start or a counted saddle over the conduction edge or within 0.3 eV of it. Of a site's hops that end with the same sort of bonds among anions, only the lowest counts, and none does where a lower way was left unjoined. Two sites that lead to one form and hop count once. The methods share their sites, so they can agree on a difference that is only the sites' scatter. At 14 sites of seven such defects in two compositions, r²SCAN's search was repeated with about twice the starts and paths. Two, of F and Cl in an O's place, found lower starts and hadn't ended. Of the others' 14 lowest barriers, eight stayed within 0.05 eV, and six fell, by 3 to 23%, so a lower hop is often missed. Converged again in cells four times as large, in r²SCAN at the lower cutoff, 13 barriers moved by 0.06 eV (root mean square; 4% of their mean), and one of them by about 20%. Another, which moves 26 atoms, didn't converge there. At the same structures, 94 r²SCAN barriers, none of them O₂'s, differed in VASP by 0.05 eV (root mean square; 4% of their mean), and the oxide ion's by 9%. Against the RPA at the same structures, 131 barriers of F, Cl, N₂ and the oxide ion differed by 8% in r²SCAN, 4% in HSE06, 5% in DD-PBE0 and 14% in HISS (root mean squares, over their mean of 1.3 eV). These defects' prefactors weren't tested, and nor was the harmonic approximation. We know of no measured barrier or rate that is surely this defect's, so these values are unchecked."], "members": [{"member": "In:Ga:Zn = 2:1:3, cooled at 10 K/ps", "note": "Over 13 of 14 sites, with a standard error of about 0.08.", "r²SCAN": 0.92, "HSE06": 0.94, "DD-PBE0": 0.94, "HISS": 1.0, "HSE06, relaxed": 0.94}, {"member": "In:Ga:Zn = 5:1:3, cooled at 10 K/ps", "note": "Over 10 of 12 sites, with a standard error of about 0.12.", "r²SCAN": 0.93, "HSE06": 0.96, "DD-PBE0": 0.97, "HISS": 1.07, "HSE06, relaxed": 0.97}], "agreement": {"margin": 0.16, "all methods": {"on_each_member's_sign": {"agree": 2, "disagree": 0}, "on_each_pair's_order": {"agree": 0, "disagree": 0, "too_close_to_tell": 1}}, "HSE06 against r²SCAN": {"on_each_member's_sign": {"agree": 2, "disagree": 0}, "on_each_pair's_order": {"agree": 0, "disagree": 0, "too_close_to_tell": 1}, "mean_difference": 0.025, "mean_absolute_difference_as_percent_of_the_mean_size": 2.7, "mean_absolute_difference_in_changes_between_members_as_percent_of_their_mean_size": null}, "DD-PBE0 against r²SCAN": {"on_each_member's_sign": {"agree": 2, "disagree": 0}, "on_each_pair's_order": {"agree": 0, "disagree": 0, "too_close_to_tell": 1}, "mean_difference": 0.03, "mean_absolute_difference_as_percent_of_the_mean_size": 3.2, "mean_absolute_difference_in_changes_between_members_as_percent_of_their_mean_size": null}, "HISS against r²SCAN": {"on_each_member's_sign": {"agree": 2, "disagree": 0}, "on_each_pair's_order": {"agree": 0, "disagree": 0, "too_close_to_tell": 1}, "mean_difference": 0.11, "mean_absolute_difference_as_percent_of_the_mean_size": 11.9, "mean_absolute_difference_in_changes_between_members_as_percent_of_their_mean_size": null}, "HSE06, relaxed against r²SCAN": {"on_each_member's_sign": {"agree": 2, "disagree": 0}, "on_each_pair's_order": {"agree": 0, "disagree": 0, "too_close_to_tell": 1}, "mean_difference": 0.03, "mean_absolute_difference_as_percent_of_the_mean_size": 3.2, "mean_absolute_difference_in_changes_between_members_as_percent_of_their_mean_size": null}}}, {"quantity": "the mean over sites of log10 of the rate per second of the lowest hop found at charge −1 (F moves to another place), at 400 °C", "methods_and_checks": ["Plane-wave PAW DFT in our DFT code, in periodic amorphous cells of about 72 metal atoms that a learned potential quenched and r²SCAN relaxed. r²SCAN found the structures, and the hybrids are single points there. DD-PBE0 has 1/ε∞ of exact exchange, and HISS is a double range-separated hybrid. Each site is an O that was chosen at random, apart from its cell's others. \"HSE06, relaxed\" is no single point, but has each structure converged again in HSE06. At each charge DFT relaxed starting structures about the site. Where a first round of those gave a form of the wanted sort, with an even number of electrons, a learned potential proposed more. The lowest form of that sort was taken, which needn't be the lowest in the cell. Where hops were searched, it then settled, step by step, into any lower minimum that it reaches with its charge kept, either over less than 0.2 eV or, if that minimum is no hop away, by a way no higher than its lowest hop. The film wasn't annealed about it. Only the ion F⁻ was searched, between the film's atoms or in the place of an O that it pushes out. The first starts lay within about 3.5 Å of the chosen O, and were followed wherever they relaxed to. A hop moves the defect by over 1.5 Å, or changes which anions are bonded to each other. It keeps its charge all the way, and in r²SCAN has a barrier back of at least 0.15 eV. Ways on which the charge leaves for a band weren't aimed at, and don't count. A move of under 2.5 Å counts only if the ion both loses a metal and gains one. Changing places with an O was hardly searched. A hop may only cross the void that it's in, and leaving that can take several times as much, so the lowest doesn't show how mobile it is. A hop's barrier is r²SCAN's highest saddle over the start, with no zero-point energy or correction for images. Where it has several, those within 0.1 eV of that one were tested too, and some lower ones, as where its prefactor is large. Its rate adds the waiting time over any of them that lengthens the wait by a quarter or more in some method. An untested one may still be the slowest. A rate is along that one way, and counts no time in any minimum but the start. A hop's end may fall further. A single hop may be undone, so these aren't the activation energies of diffusion. A hop is a site's lowest of its sort in r²SCAN, even where the defect would sooner ionise. A site has no value where none of that sort was converged, and may have none where its search suggests a lower one, so those that have one needn't be typical. Nor has it one in a method in which the hop is shallow, with a filled level at its start or a counted saddle over the conduction edge or within 0.3 eV of it. Of a site's hops that end with the same sort of bonds among anions, only the lowest counts, and none does where a lower way was left unjoined. Rates are from harmonic transition-state theory with quantum modes and no thermal expansion, times Skodje and Truhlar's tunnelling factor for a parabolic barrier. A prefactor is one saddle's rate divided by exp(−barrier/kT), so it includes the zero-point energy, which the barrier leaves out. Every method's rate has r²SCAN's prefactor, in which any other mode within 15 cm⁻¹ of zero counts as 15. Two sites that lead to one form and hop count once. The methods share their sites, so they can agree on a difference that is only the sites' scatter. At 14 sites of seven such defects in two compositions, r²SCAN's search was repeated with about twice the starts and paths. Two, of F and Cl in an O's place, found lower starts and hadn't ended. Of the others' 14 lowest barriers, eight stayed within 0.05 eV, and six fell, by 3 to 23%, so a lower hop is often missed. Converged again in cells four times as large, in r²SCAN at the lower cutoff, 13 barriers moved by 0.06 eV (root mean square; 4% of their mean), and one of them by about 20%. Another, which moves 26 atoms, didn't converge there. At the same structures, 94 r²SCAN barriers, none of them O₂'s, differed in VASP by 0.05 eV (root mean square; 4% of their mean), and the oxide ion's by 9%. Against the RPA at the same structures, 131 barriers of F, Cl, N₂ and the oxide ion differed by 8% in r²SCAN, 4% in HSE06, 5% in DD-PBE0 and 14% in HISS (root mean squares, over their mean of 1.3 eV). These defects' prefactors weren't tested, and nor was the harmonic approximation. We know of no measured barrier or rate that is surely this defect's, so these values are unchecked."], "members": [{"member": "In:Ga:Zn = 2:1:3, cooled at 10 K/ps", "note": "Over 13 of 14 sites, with a standard error of about 0.58.", "r²SCAN": 6.1, "HSE06": 6.0, "DD-PBE0": 5.9, "HISS": 5.5, "HSE06, relaxed": 5.9}, {"member": "In:Ga:Zn = 5:1:3, cooled at 10 K/ps", "note": "Over 10 of 12 sites, with a standard error of about 0.78.", "r²SCAN": 6.1, "HSE06": 5.9, "DD-PBE0": 5.9, "HISS": 5.1, "HSE06, relaxed": 5.9}], "agreement": {"margin": 1.11, "all methods": {"on_each_member's_sign": {"agree": 2, "disagree": 0}, "on_each_pair's_order": {"agree": 0, "disagree": 0, "too_close_to_tell": 1}}, "HSE06 against r²SCAN": {"on_each_member's_sign": {"agree": 2, "disagree": 0}, "on_each_pair's_order": {"agree": 0, "disagree": 0, "too_close_to_tell": 1}, "mean_difference": -0.15, "mean_absolute_difference_as_percent_of_the_mean_size": 2.5, "mean_absolute_difference_in_changes_between_members_as_percent_of_their_mean_size": null}, "DD-PBE0 against r²SCAN": {"on_each_member's_sign": {"agree": 2, "disagree": 0}, "on_each_pair's_order": {"agree": 0, "disagree": 0, "too_close_to_tell": 1}, "mean_difference": -0.2, "mean_absolute_difference_as_percent_of_the_mean_size": 3.3, "mean_absolute_difference_in_changes_between_members_as_percent_of_their_mean_size": null}, "HISS against r²SCAN": {"on_each_member's_sign": {"agree": 2, "disagree": 0}, "on_each_pair's_order": {"agree": 0, "disagree": 0, "too_close_to_tell": 1}, "mean_difference": -0.8, "mean_absolute_difference_as_percent_of_the_mean_size": 13.1, "mean_absolute_difference_in_changes_between_members_as_percent_of_their_mean_size": null}, "HSE06, relaxed against r²SCAN": {"on_each_member's_sign": {"agree": 2, "disagree": 0}, "on_each_pair's_order": {"agree": 0, "disagree": 0, "too_close_to_tell": 1}, "mean_difference": -0.2, "mean_absolute_difference_as_percent_of_the_mean_size": 3.3, "mean_absolute_difference_in_changes_between_members_as_percent_of_their_mean_size": null}}}, {"quantity": "the mean over sites of the formation energy at charge −1, in eV", "methods_and_checks": ["Plane-wave PAW DFT in our DFT code, in periodic amorphous cells of about 72 metal atoms that a learned potential quenched and r²SCAN relaxed. r²SCAN found the structures, and the hybrids are single points there. DD-PBE0 has 1/ε∞ of exact exchange, and HISS is a double range-separated hybrid. Each site is an O that was chosen at random, apart from its cell's others. \"HSE06, relaxed\" is no single point, but has each structure converged again in HSE06. At each charge DFT relaxed starting structures about the site. Where a first round of those gave a form of the wanted sort, with an even number of electrons, a learned potential proposed more. The lowest form of that sort was taken, which needn't be the lowest in the cell. Where hops were searched, it then settled, step by step, into any lower minimum that it reaches with its charge kept, either over less than 0.2 eV or, if that minimum is no hop away, by a way no higher than its lowest hop. The film wasn't annealed about it. Only the ion F⁻ was searched, between the film's atoms or in the place of an O that it pushes out. The first starts lay within about 3.5 Å of the chosen O, and were followed wherever they relaxed to. A formation energy has the Fermi level at the same method's conduction edge, counts F from ½F₂ at rest, and has Kumagai and Oba's correction for a charge's images. A site that has no such form, as one that traps nothing, has no value. Two sites that lead to one form count once. The methods share their sites, so they can agree on a difference that is only the sites' scatter. At 30 sites of ten such defects in three compositions, r²SCAN's search was repeated with up to twice the starts and other random shakes. Of their 55 forms, 51 kept their energy within 0.05 eV. The other four differed by 0.3 to 0.5 eV (20 to 35% of r²SCAN's mean gap), two each way, so a search can miss a lower form. In cells four times as large, relaxed again in r²SCAN at the lower cutoff and with no new search, 55 formation energies moved by 0.13 eV, and 39 levels by 0.12 (root mean squares; both about 9% of that gap). Those of charged added O, of two holes and of two trapped electrons moved by up to 0.5. At the same structures, 16 r²SCAN levels differed in VASP by 0.04 eV, and 47 formation energies by 0.08 (root mean squares; 3 and 6% of that gap). No energy or level of this defect in an amorphous film was compared with a measurement, so those and their trends with composition are unchecked. In crystals, the enthalpies of making ZnF₂ and GaF₃ from their metals' oxides and F₂, with O₂ given off, were compared with measured ones, at 298 K and with r²SCAN's harmonic modes. HSE06's were 2.5% off (0.05 eV for each F; a root mean square), within our bar of 0.2 eV, r²SCAN's and DD-PBE0's 3%, and HISS's 6%. HSE06's gap of amorphous InGaZnO₄ is 21% under measured ones, and DD-PBE0's and HISS's are 8 to 9% over."], "members": [{"member": "In:Ga:Zn = 2:1:3, cooled at 10 K/ps", "note": "Over 14 of 14 sites, with a standard error of about 0.06. Hops were searched at 14 sites, which lets a form settle lower.", "r²SCAN": -3.01, "HSE06": -2.95, "DD-PBE0": -3.32, "HISS": -3.6, "HSE06, relaxed": -2.98}, {"member": "In:Ga:Zn = 5:1:3, cooled at 10 K/ps", "note": "Over 12 of 12 sites, with a standard error of about 0.09. Hops were searched at 12 sites, which lets a form settle lower.", "r²SCAN": -2.91, "HSE06": -2.82, "DD-PBE0": -3.17, "HISS": -3.49, "HSE06, relaxed": -2.85}], "agreement": {"margin": 0.12, "all methods": {"on_each_member's_sign": {"agree": 2, "disagree": 0}, "on_each_pair's_order": {"agree": 0, "disagree": 0, "too_close_to_tell": 1}}, "HSE06 against r²SCAN": {"on_each_member's_sign": {"agree": 2, "disagree": 0}, "on_each_pair's_order": {"agree": 0, "disagree": 0, "too_close_to_tell": 1}, "mean_difference": 0.075, "mean_absolute_difference_as_percent_of_the_mean_size": 2.5, "mean_absolute_difference_in_changes_between_members_as_percent_of_their_mean_size": null}, "DD-PBE0 against r²SCAN": {"on_each_member's_sign": {"agree": 2, "disagree": 0}, "on_each_pair's_order": {"agree": 0, "disagree": 0, "too_close_to_tell": 1}, "mean_difference": -0.285, "mean_absolute_difference_as_percent_of_the_mean_size": 9.6, "mean_absolute_difference_in_changes_between_members_as_percent_of_their_mean_size": null}, "HISS against r²SCAN": {"on_each_member's_sign": {"agree": 2, "disagree": 0}, "on_each_pair's_order": {"agree": 0, "disagree": 0, "too_close_to_tell": 1}, "mean_difference": -0.585, "mean_absolute_difference_as_percent_of_the_mean_size": 19.8, "mean_absolute_difference_in_changes_between_members_as_percent_of_their_mean_size": null}, "HSE06, relaxed against r²SCAN": {"on_each_member's_sign": {"agree": 2, "disagree": 0}, "on_each_pair's_order": {"agree": 0, "disagree": 0, "too_close_to_tell": 1}, "mean_difference": 0.045, "mean_absolute_difference_as_percent_of_the_mean_size": 1.5, "mean_absolute_difference_in_changes_between_members_as_percent_of_their_mean_size": null}}}]}